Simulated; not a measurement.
{"property": "capture of carriers at a defect's level", "host": "Hf₀.₅Zr₀.₅O₂ in hafnia's polar orthorhombic form, with Hf and Zr in alternate (001) planes", "formula": "HfZrO4", "space_group": "Pc", "defect": "C on a site of O next to C on a site of O", "symbol": "C_O–C_O", "level": "(0/-1)", "lies_on": "site 3 of O's 4 kinds (2 Hf and 2 Zr at a mean 2.19 Å in the crystal) and site 4 of O's 4 kinds (2 Hf and 2 Zr at a mean 2.19 Å in the crystal)", "series": ["Capture at the levels of C_O–C_O in Hf₀.₅Zr₀.₅O₂ in hafnia's polar orthorhombic form, with Hf and Zr in alternate (001) planes", "Capture at the (0/-1) level of C_O in Hf₀.₅Zr₀.₅O₂ in hafnia's polar orthorhombic form, with Hf and Zr in alternate (001) planes, alone and with a neighbouring defect"], "method": "Every value is calculated by DFT, and not measured, in our plane-wave PAW DFT code. Each is under its method's name: the screened hybrid HSE06; DD-r²SCAN, which is r²SCAN with a share of 1/ε∞ = 0.205 of unscreened exact exchange; the middle-range hybrid HISS; or plain r²SCAN, whose gap is too narrow. The cell has 144 sites, on r²SCAN's lattice, with one mean-value k-point and smooth cutoffs centred on 510 eV (HSE06 and HISS) and 540 eV (DD-r²SCAN and r²SCAN). Each charge's start came from a search of many sites, shapes and spins in r²SCAN and HSE06, on an earlier build. HSE06 relaxed those starts. To find two states that a downhill path joins, one charge's structure is then given the other charge and relaxed. Each method relaxed both states at those spins, and followed each along the line through the minima, with closed shells kept unpolarised. Lower electronic states were searched for at both minima's structures, and not at the other points. The points take a looser SCF tolerance than the default, which moved a test's energy by under 0.2 meV. Where the carrier leaves its orbital on the defect, the difference of the two curves is extended as a straight line. Levels have Kumagai and Oba's correction (Phys. Rev. B 89, 195205), and count from that method's own band edges. The ions beyond the cell are added, as a second vibration that a point charge displaces, to the relaxation energies, Huang–Rhys factors, light, barriers and cross-sections. Cross-sections follow Alkauskas, Yan and Van de Walle (Phys. Rev. B 90, 075202), on each method's anharmonic curves. All take HSE06's electron–phonon coupling with the bands within 26 meV of the edge, uncorrected for the cell's charge, and a point charge's Sommerfeld factor at HSE06's harmonic mean mass. That analysis is by our own code. There is no spin–orbit coupling, dispersion term, vibrational entropy or narrowing of the gap by vibrations.", "lab_check": {"result": "This kind missed most of the marks that were set before it was compared with measurements. Only its levels passed. The figures are HSE06's, mostly for Si, Ge and GaN, and no gate oxide or silicon nitride was checked.", "levels": "Passed in HSE06 and DD-r²SCAN, and missed in the other two. 55 of 57 were found, and missed by 0.13 eV on average (10% of the gap), and by up to 0.67. DD-r²SCAN's missed by 0.13, HISS's by 0.18 and r²SCAN's by 0.28. Differences within a host missed by 0.14 eV, which is 90% of their mean size, though those over 0.2 eV had the right sign in 93% of pairs. The only three in oxides (Ga₂O₃ and ZnO) were all about 0.4 eV too shallow (34 to 71% of their depth). HSE06's gaps of GaN and AlN are 8% too narrow, and the other hybrids' 5 to 16% too wide. Oxides' gaps may be further off.", "relaxation_energies": "Missed. 20 were too large by 0.17 eV on average (53% of the measured mean), as an offset and not a factor, and the other hybrids' were larger still. In GaN about 0.07 eV of that comes from how the measured ones are defined. Changes within a host were good to 28%, and those over 0.1 eV had the right sign in 96% of pairs. Ten phonon energies were 37% too low, largely as they leave out the ions beyond the cell.", "light": "Missed. All 16 energies were too low, by 0.45 eV on average (17%; DD-r²SCAN's missed by 12% and HISS's by 11%) and by up to 1.3 in ZnO, though changes over 0.2 eV within a host all had the right sign. Ten widths in GaN were within 11% on average, but their order was unreliable.", "cross_sections": "Missed badly. 30 of 44 got a value. The 16 that release under three times their relaxation energy were off by a median factor of 10, and by up to 10⁵. The other 14 were off by a median factor of about 6,000, and by up to 10¹⁰ or more, nearly all too low, as were all 7 at attractive centres.", "barriers": "Missed. The cross-sections' own had a value for only 11, which missed by 0.02 eV on average, or as much as their size. Of the 16 classical barriers on the curves, 8 were under 0.1 eV, and the rest were 0.12 to 2.3 eV. So a high barrier or a small cross-section here doesn't show that the real capture is slow."}, "known_error": "A random sample, of 69 levels of 25 defects, was repeated in HSE06 in a cell about twice as large, at one k-point. In gaps over 2 eV the levels moved by 0.3% of the gap on average, the relaxation energies by 1.5% of their mean and the barriers by 5% of theirs. In narrower gaps those were 1.3%, 7% and 27%, the last mostly in a few cases. Cross-sections typically moved under twofold, but at worst by over 10⁵ (in Ge). By the later, fuller set of those repeats, about one in nine distances between the minima, and one in seven Huang–Rhys factors, moved by 10% or more. Searching 26 crossings in all coordinates changed their barriers by about 20% of their mean, and lowered 5 by over 0.1 eV. In a small cell, VASP's HSE06 repeated 172 sums of the two relaxation energies to 0.3% of their mean in the wider gaps, and to 0.5% in the narrower. In one more it ended in another electronic state, and was 55% higher. A barrier that rests on an extended curve is rough. Searching 61 defects again, with three times the random moves, found a lower state at 7 of their 183 stable charges (4%).", "definitions": "Q is the mass-weighted distance along the straight line from the higher charge's minimum (x = 0) to the lower's (x = 1). A charge's relaxation energy is its energy at the other's structure above its own minimum. Its phonon energy is from the cell's curvature along Q about that minimum, and its Huang–Rhys factor counts the phonons in its relaxation. A barrier on the curves is the least classical energy at which the two states meet, with the carrier at its band's edge. Tunnelling or a crossing off the line can make a real activation energy far lower, and a repulsive centre's field adds to it. Marcus's is (released − λ)²/4λ, for the mean relaxation energy λ, where the two are within twofold. A capture is inverted if it releases more than the final charge's relaxation energy. Light's energies are vertical ones, between the level and that band's edge. They're given where they lie in the gap and both charges keep the carrier on the defect, and don't show that it glows. A width is at half height, for a Gaussian. It takes one vibration along the line for all those in the cell, and so is narrower than they would give wherever soft and stiff ones both take part. A cross-section is for direct capture by many phonons alone, into one final structure, and is the coefficient over √(3kT/m), with the density-of-states mass. It leaves out capture through excited or hydrogen-like states, other vibrations, Auger capture and light, so a real one can be far larger. The carrier is taken to be in its band, though many oxides trap holes by themselves. A host's atom between the sites, with an empty site beside it, has sometimes just swung aside by about 1 Å, with its bonds whole. A small v is a vacancy.", "notes_with_values_in_HSE06_unless_they_name_another_method": ["In this host HSE06 traps a hole with no defect, about 0.35 eV from its band's edge. So a defect binds one only by as much as its level is deeper than that.", "Some of these results are doubtful; see the notes after them."], "band_gap_eV": {"HSE06": 5.62, "DD-r²SCAN": 6.33, "HISS": 6.49, "r²SCAN": 4.47}, "level_above_valence_band_eV": {"HSE06": 4.14, "DD-r²SCAN": 4.5, "HISS": 4.8, "r²SCAN": 3.32}, "distance_between_the_minima_u½Å": {"HSE06": 2.89, "DD-r²SCAN": 2.9, "HISS": 2.99, "r²SCAN": 2.75}, "longest_move_of_an_atom_Å": {"HSE06": 0.16, "DD-r²SCAN": 0.16, "HISS": 0.17, "r²SCAN": 0.16}, "part_of_each_relaxation_energy_from_ions_beyond_the_cell_eV": 0.29, "states": [{"charge": 0, "net_spin_μB": 0, "structure_in_HSE06": "One C lies 0.75 Å from a 4-fold site of O, with 1 C at 1.36 Å, 2 Zr at 2.19 to 2.21 Å, 2 Hf at 2.47 to 2.82 Å and 3 O at 2.66 to 2.80 Å. One C lies 0.49 Å from a 4-fold site of O, with 1 C at 1.36 Å, 2 Zr at 2.17 to 2.20 Å, 2 Hf at 2.33 to 2.61 Å and 3 O at 2.72 to 2.81 Å. Those two atoms are 1.36 Å apart. Of the host's other atoms, these have drawn together: Zr–O from 3.23 to 2.67 Å.", "relaxation_energy_eV": {"HSE06": 1.0, "DD-r²SCAN": 1.05, "HISS": 1.1, "r²SCAN": 0.94}, "phonon_energy_meV": {"HSE06": 27, "DD-r²SCAN": 27, "HISS": 28, "r²SCAN": 27}, "Huang_Rhys_factor": {"HSE06": 30.0, "DD-r²SCAN": 31.0, "HISS": 33.0, "r²SCAN": 28.0}}, {"charge": -1, "net_spin_μB": 1, "structure_in_HSE06": "One C lies 0.59 Å from a 4-fold site of O, with 1 C at 1.46 Å, 2 Zr at 2.19 to 2.21 Å, 2 Hf at 2.33 to 2.56 Å and 3 O at 2.65 to 2.79 Å. One C lies 0.53 Å from a 4-fold site of O, with 1 C at 1.46 Å, 2 Zr at 2.15 to 2.17 Å, 2 Hf at 2.33 to 2.48 Å and 2 O at 2.74 to 2.77 Å. Those two atoms are 1.46 Å apart.", "relaxation_energy_eV": {"HSE06": 0.94, "DD-r²SCAN": 0.98, "HISS": 1.03, "r²SCAN": 0.87}, "phonon_energy_meV": {"HSE06": 26, "DD-r²SCAN": 27, "HISS": 27, "r²SCAN": 26}, "Huang_Rhys_factor": {"HSE06": 28.0, "DD-r²SCAN": 29.0, "HISS": 31.0, "r²SCAN": 26.0}}], "electron_capture": {"reaction": "C_O–C_O(0) + e⁻ → C_O–C_O(-1)", "centre": "neutral", "energy_released_eV": {"HSE06": 1.48, "DD-r²SCAN": 1.83, "HISS": 1.7, "r²SCAN": 1.14}, "barrier_rests_on_an_extended_curve_in": "r²SCAN", "barrier_on_the_curves_eV": {"HSE06": 0.09, "r²SCAN": 0.02}, "Marcus's_barrier_eV": {"HSE06": 0.07, "DD-r²SCAN": 0.16, "HISS": 0.09, "r²SCAN": 0.02}, "emitted_light_eV": {"HSE06": 0.54, "DD-r²SCAN": 0.85, "HISS": 0.66, "r²SCAN": 0.27}, "its_width_at_0_K_eV": {"DD-r²SCAN": 0.47, "HISS": 0.48}, "absorbed_light_that_frees_the_carrier_eV": {"HSE06": 2.48, "DD-r²SCAN": 2.87, "HISS": 2.8, "r²SCAN": 2.08}, "doubts_on_the_cross_section": "With the coupling at C_O–C_O(0) instead, HSE06 gives 2.7e-17 cm².", "direct_multiphonon_cross_section_at_300_K_cm²": {"HSE06": 4.6e-16, "DD-r²SCAN": 2.6e-17, "HISS": 2e-16, "r²SCAN": 2.2e-15}, "its_range_among_the_hybrids_in_decades": 1.2, "in_HSE06": {"coupling_eV_per_u½Å": 0.013, "coupling_taken_at": "C_O–C_O(-1)", "Sommerfeld_factor_at_300_K": 1.0, "coefficient_at_300_K_cm³_per_s": 4e-09, "cross_section_cm²": {"150 K": 3.8e-16, "450 K": 5.9e-16}, "its_activation_energy_near_300_K_eV": 0.01}}, "hole_capture": {"reaction": "C_O–C_O(-1) + h⁺ → C_O–C_O(0)", "centre": "attractive", "energy_released_eV": {"HSE06": 4.14, "DD-r²SCAN": 4.5, "HISS": 4.8, "r²SCAN": 3.32}, "barrier_on_the_curves_eV": {"HSE06": "over 2.5", "DD-r²SCAN": "over 2.5", "HISS": "over 2.5"}, "Marcus's_barrier_eV": {"HSE06": "over 2.5", "DD-r²SCAN": "over 2.5", "HISS": "over 2.5", "r²SCAN": 1.62}, "emitted_light_eV": {"HSE06": 3.13, "DD-r²SCAN": 3.46, "HISS": 3.7, "r²SCAN": 2.39}, "its_width_at_0_K_eV": {"HSE06": 0.49, "DD-r²SCAN": 0.5, "HISS": 0.51, "r²SCAN": 0.48}, "absorbed_light_that_frees_the_carrier_eV": {"HSE06": 5.08, "DD-r²SCAN": 5.48, "HISS": 5.83, "r²SCAN": 4.19}, "doubts_on_the_cross_section": "In HSE06 the capture releases over three times its relaxation energy, where one vibration gives far too little, and other routes usually take over. An attractive centre often captures much faster through its hydrogen-like states.", "direct_multiphonon_cross_section_at_300_K_cm²": {"HSE06": "under 1e-24", "DD-r²SCAN": "under 1e-24", "HISS": "under 1e-24", "r²SCAN": "under 1e-24"}, "in_HSE06": {"coupling_eV_per_u½Å": 0.0065, "coupling_taken_at": "C_O–C_O(0)", "Sommerfeld_factor_at_300_K": 9.0}}, "agreement_between_methods": {"the_level_lies": {"in the gap's upper half": "HSE06, DD-r²SCAN, HISS and r²SCAN"}, "the_lower_barrier_on_the_curves_is": {"the electron's": "HSE06, DD-r²SCAN, HISS and r²SCAN"}, "the_electron's_capture_is": {"inverted": "HSE06, DD-r²SCAN, HISS and r²SCAN"}, "the_hole's_capture_is": {"inverted": "HSE06, DD-r²SCAN, HISS and r²SCAN"}, "range_of_λ_among_the_hybrids_as_percent_of_its_mean": 9}, "atoms_in_HSE06": {"orbital_that_takes_the_carrier": "By Löwdin's projections at x = 0.5 and one k-point, which can make like atoms differ, it has 30% on C1 (mostly p), 18% on C2 (mostly p), 9% on Hf2 (mostly d), 7% on Hf3 (mostly d), 7% on Hf1 (mostly d) and 6% on Hf4 (mostly d), and 2% on the half of the atoms that is furthest from the defect.", "bonds_and_near_distances_that_change_most_Å_from_0_to_-1": ["Hf4–C1 2.820 → 2.562", "Hf2–C1 2.466 → 2.327", "Hf3–C2 2.606 → 2.477", "C1–C2 1.357 → 1.460", "Zr2–O4 2.665 → 2.761", "Hf3–O5 2.091 → 2.184"], "columns": "atom | place at x = 0, in Å from the defect's middle | move to x = 1, in Å | moments at x = 0 and 1, in μB | Bader charges likewise", "nearest_atoms": ["C1 | 0.12 0.08 -0.66 | -0.03 -0.04 -0.15 | 0.00 0.31 | -1.00 -1.23", "C2 | -0.12 -0.08 0.66 | 0.06 0.04 -0.03 | 0.00 0.17 | -1.13 -1.33", "Zr1 | -1.73 1.13 -0.13 | 0.01 -0.05 -0.02 | 0.00 0.01 | 2.50 2.50", "Zr2 | 1.38 -1.58 0.07 | -0.03 0.02 -0.03 | 0.00 0.04 | 2.52 2.51", "Hf1 | -1.19 -1.33 2.31 | 0.01 0.02 -0.06 | 0.00 0.07 | 2.73 2.70", "Hf2 | 1.44 0.94 -2.56 | -0.03 -0.02 0.05 | 0.00 0.10 | 2.74 2.69", "Hf3 | 1.49 1.02 2.40 | -0.03 -0.04 -0.08 | 0.00 0.07 | 2.75 2.71", "O1 | 1.96 1.98 -0.83 | 0.04 0.04 0.01 | 0.00 0.02 | -1.35 -1.36", "O2 | -0.60 -2.47 -0.90 | -0.01 -0.05 0.04 | 0.00 0.01 | -1.36 -1.36", "O3 | 0.52 -2.47 1.79 | 0.03 0.02 0.01 | 0.00 0.01 | -1.37 -1.38", "Hf4 | -1.23 -1.49 -2.58 | 0.07 0.06 0.08 | 0.00 0.07 | 2.75 2.72", "O4 | 3.09 -2.99 1.56 | 0.03 -0.03 0.03 | 0.00 0.00 | -1.40 -1.40", "O5 | 1.96 1.97 4.21 | -0.02 -0.02 0.01 | 0.00 0.01 | -1.36 -1.37"]}, "curves_in_HSE06": {"columns": "x | Q in u½Å | the cell's energy in eV above its own minimum, of C_O–C_O(0) | of C_O–C_O(-1). Brackets mark a point that the curve leaves out, as one charge's electrons are changing their state there or before it, and a dash one that wasn't obtained.", "points": ["-1.92 | -5.54 | 2.593 | –", "-1.40 | -4.05 | 1.397 | –", "-0.92 | -2.65 | 0.599 | (2.057)", "-0.44 | -1.28 | 0.140 | 1.306", "0.00 | 0.00 | 0.000 | 0.653", "0.25 | 0.72 | 0.045 | 0.374", "0.50 | 1.45 | 0.179 | 0.169", "0.75 | 2.17 | 0.403 | 0.043", "1.00 | 2.89 | 0.717 | 0.000", "1.45 | 4.20 | 1.517 | 0.148", "1.91 | 5.51 | 2.628 | 0.613", "2.35 | 6.80 | 4.039 | 1.417", "2.80 | 8.11 | 5.806 | 2.623"]}, "host_crystal": {"primitive_cell_Å": ["0.0000 5.0511 0.0000", "-0.0077 0.0000 5.0781", "5.2654 0.0000 -0.0080"], "supercell_matrix": [[-2, 1, -1], [1, -2, -1], [-1, -2, 1]], "nearest_image_Å": 12.5, "means_over_directions_in_r²SCAN": {"optical_permittivity": 4.88, "static_permittivity": 23.6, "mean_longitudinal_optical_phonon_meV": 83}, "masses_of_one_band_and_valley_in_HSE06": {"electron": {"density_of_states": 1.8, "harmonic_mean": 1.8}, "hole": {"density_of_states": 2.5, "harmonic_mean": 1.7}}}, "notes_on_the_results": {"notes_with_values_in_HSE06_unless_they_name_another_method": ["C_O–C_O(-1) is never the lowest charge (a negative U), by at least 0.06 eV: 0 and -2 are equal at 4.08 eV from the valence band's edge, though their lowest states and its own aren't all on one kind of site."]}, "run_times": ["HSE06 relaxation and search for lower electronic states in our DFT code, 3 runs (144 atoms): 28 to 33 s each on one H100.", "HSE06 in our DFT code: both charges' relaxations, the points of both curves, and the searches for lower electronic states (144 atoms): 205 s on one H100.", "HSE06 relaxation of the perfect supercell, and band edges in the primitive cell, in our DFT code (144 atoms): 24 s on one H200.", "HSE06 electron–phonon couplings with the band edges in our DFT code (144 atoms): 158 s on one H100.", "DD-r²SCAN in our DFT code: both charges' relaxations, the points of both curves, and the searches for lower electronic states (144 atoms): 241 s on one H100.", "DD-r²SCAN relaxation of the perfect supercell, and band edges in the primitive cell, in our DFT code (144 atoms): 24 s on one H200.", "HISS in our DFT code: both charges' relaxations, the points of both curves, and the searches for lower electronic states (144 atoms): 347 s on one H100.", "HISS relaxation of the perfect supercell, and band edges in the primitive cell, in our DFT code (144 atoms): 34 s on one H200.", "r²SCAN in our DFT code: both charges' relaxations, the points of both curves, and the searches for lower electronic states (144 atoms): 1,381 s on 32 vCPUs (AMD EPYC 9755).", "r²SCAN relaxation of the perfect supercell, and band edges in the primitive cell, in our DFT code (144 atoms): 17 s on 32 vCPUs (AMD EPYC)."]}